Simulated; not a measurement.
{"formula": "BaAu2SnS4", "space_group": "C222_1", "property": "point defect", "of": {"defect": "Ba on Au's site"}, "method": {"name": "r²SCAN+rVV10 supercell at one k-point, searched from several starting structures in PBEsol, corrected for its size, and set against HSE06's band edges", "program": "VASP 6.6.1, with our DFT code for the band edges and the permittivity, and pydefect 0.10.1 for the correction", "known_error": "This sort of defect wasn't checked systematically, but donors' levels deeper than 0.1 eV were 0.4 eV from measured ones on average, and anion vacancies' 0.6 eV; formation energies were 0.5 eV off for Schottky and Frenkel pairs, nearly all in halides, and a like calculation of neutral oxygen vacancies was 0.8 eV off."}, "notes": ["Charges from +1 to −1 were calculated, in a supercell of 48 atoms whose images lie 11.0 Å apart. There, at one mean-value k-point, away from Γ, VASP relaxed ten defect structures with PBEsol, and then, with r²SCAN+rVV10, the best at each charge that the defect held. A relaxation stops, often at its first step in the second functional, once it is predicted to gain under 4 meV more in the first or 8 meV in the second, and that gain is counted. One that runs out of steps may have up to 50 meV left. The size correction (after Kumagai and Oba) uses a static permittivity of 9.9 to 13.0 by axis."], "caution": "Some of these results are doubtful; see the notes after them.", "structure": {"cell": {"a": 6.709, "b": 10.991, "c": 10.955}, "sites": [["Ba", "4b", 0, 0.2201, 0.25], ["Au", "8c", 0.003, 0.0932, 0.5971], ["Sn", "4a", 0.499, 0, 0], ["S", "8c", 0.2152, 0.3222, 0.0055], ["S", "8c", 0.2137, 0.4885, 0.3202]], "relaxed_in": "r²SCAN+rVV10", "starting_structure": "a calculated one from the Open Quantum Materials Database"}, "values": {"stable_charges": null, "transition_levels": null, "formation_energy_with_fermi_level_at_valence_band_top_eV": null, "formation_energy_with_fermi_level_in_mid_gap_eV": null}, "ground_state": {"method": "r²SCAN+rVV10", "program": "our DFT code", "energy_above_hull_meV_per_atom": 0, "magnetic_order": "none"}, "notes_on_the_results": {"notes": ["The band edges are HSE06's, by our DFT code, 1.5 eV apart. Aligned by the mean electrostatic potential, HSE06's valence-band top lies 0.28 eV below r²SCAN+rVV10's, and its conduction-band bottom 0.22 eV above r²SCAN+rVV10's, whose gap is 0.98 eV with the supercell's settings. These values leave out spin–orbit coupling, which narrows the ground state's gap by 0.08 eV. Unless it is said below, a deep level stays put while those edges move, so its depth changes by that edge's shift.", "The defect's levels aren't settled, since at a charge of −1 the whole cell rearranged. Started from the same rearrangement, the perfect supercell gains nothing that matters in PBEsol, so the rearrangement is the defect's own, and reaches too far for this cell.", "The study goes on without counting those runs of the defect, so none of the numbers below is settled. That leaves no calculated state at a charge of −1, though one there may be stable. It may lie far lower, so any formation energy below may be far too high, and any charge beyond those that were calculated is a guess. As the Fermi level rises through the gap, the defect's charge goes from +1 to 0. (+1/0) isn't settled: at a charge of 0, the search for a trapped electron found only one that has at most a quarter of its orbital on any one atom, and whose depth this method can't give. Such a carrier can still be a small polaron that one atom shares with its neighbours. By r²SCAN or r²SCAN+rVV10, with the self-interaction taken out, most that we examined had over two thirds of their orbital on seven atoms. It isn't known whether the defect can turn negative.", "At a charge of +1, it has 7 S at 3.05 to 3.47 Å and 1 Au at 3.11 Å, where Au had 4 S at 2.32 to 3.22 Å, and lies 2.0 Å off the site.", "Formation energy, not settled: 1.86 eV with the Fermi level in mid-gap (1.12 eV at the valence-band top and 2.56 eV or less at the conduction-band bottom), under the conditions of growth that favour the defect most, with chemical potentials, counted from the elements at 0 K, of −4.82 eV for Ba and 0.00 eV for Au, in equilibrium with elemental Au and solid Ba₂SnS₄ from the Materials Project. Under the conditions that favour it least, it costs 0.39 eV more.", "At a charge of −1 at least one starting structure didn't settle, or rearranged the whole cell, and is left out.", "These further numbers aren't settled. A state at a charge of −1 isn't counted, since the whole cell rearranged. A state at a charge of 0 isn't counted, since a carrier might trap itself more deeply. If they are counted, then by r²SCAN+rVV10's own states, at +1, 0 and −1, (+1/−1) lies 0.41 eV below the conduction-band bottom, and the metastable (+1/0) lies 0.22 eV below the conduction-band bottom. At a charge of 0 the search for a trapped electron found one that is bound by 0.30 eV, but only 25% of it lies on its leading atom. The distortion that traps the electron costs 0.51 eV, so that its light would peak at 0.67 eV.", "At a charge of +1 it has moved so far that it is really an interstitial beside a vacancy. Only the nearest neighbours are listed, so longer bonds may be left out.", "The remaining notes are on the crystal's structure and ground state.", "At its size, the gap in r²SCAN+rVV10 is typically 20 to 40% too narrow, by our tests, and can be under half the real one."]}, "run_times": {"this_property": ["Our DFT code, r²SCAN single point, 2 runs (16 atoms): 16 s (32 k-points) and 35 s (108 k-points) on 4 vCPUs (AMD EPYC).", "Our DFT code, r²SCAN single point with band energies (16 atoms, 32 k-points, bands at 54 k-points): 18 s on 16 vCPUs (AMD EPYC).", "Our DFT code, r²SCAN single point with band energies, 2 runs (16 atoms): 30 s (63 k-points, bands at 4 k-points) and 47 s (32 k-points, bands at 8 k-points) on 4 vCPUs.", "Our DFT code, HSE06 single point with band energies (16 atoms, 63 k-points, bands at 1 k-point): 1.9 min on 32 vCPUs (AMD EPYC).", "Our DFT code, r²SCAN DFPT Γ-point phonons, permittivity and Born charges with their ground state (16 atoms, 75 k-points, further k-points of its own for the field's response): 2.8 min on 16 vCPUs (AMD EPYC).", "pydefect, finite-size charge corrections, 13 runs: 2 to 4 s each on 4 vCPUs (Intel Xeon), summing to 38 s.", "Its runs, timed or not, include those on the perfect crystal, and any on an element, but not those behind its hull of competing phases."]}}